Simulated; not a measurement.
{"formula": "Sr3Sc4O9", "space_group": "R3", "property": "band gap under pressure", "method": {"name": "r²SCAN, from cells of slightly less and more volume with the shape and atoms relaxed, at 0 K", "program": "dft", "known_error": "In our tests of r²SCAN on nine mostly stiff crystals without moments, the gap's dE/d ln V was on average 1.0 eV from the measured one and its dE/dP 7 meV per GPa, though a soft crystal's error per GPa can be many times that."}, "notes": ["The remaining notes are on the crystal's structure and ground state.", "The gap in r²SCAN is typically 20 to 30% too narrow, by our tests."], "structure": {"cell": {"a": 5.671, "c": 23.6}, "sites": [["Sr", "3a", 0, 0, 0], ["Sr", "3a", 0, 0, 0.1686], ["Sr", "3a", 0, 0, 0.5774], ["Sc", "3a", 0, 0, 0.3029], ["Sc", "3a", 0, 0, 0.4276], ["Sc", "3a", 0, 0, 0.7415], ["Sc", "3a", 0, 0, 0.8669], ["O", "9b", 0.0127, 0.5733, 0.0294], ["O", "9b", 0.1068, 0.3347, 0.9182], ["O", "9b", 0.1151, 0.7735, 0.4763]], "relaxed_in": "r²SCAN", "starting_structure": "a calculated one from the Alexandria database"}, "values": {"gap_slope_with_pressure_meV_per_GPa": 22.9, "gap_slope_with_log_volume_eV": -3.04, "least_direct_gap_slope_with_log_volume_eV": -2.45, "hydrostatic_bulk_modulus_GPa": 133}, "ground_state": {"method": "r²SCAN", "program": "dft", "energy_above_hull_meV_per_atom": 39, "band_gap_eV": 4.09, "magnetic_order": "none"}, "notes_on_the_results": {"notes": ["With 2% less and more volume (steps of 0.02 in ln V), and the shape and atoms relaxed, the pressure changes by +2.78 and −2.55 GPa, which is a bulk modulus of 133 GPa. Each 1% of volume changes a by 0.32% and c by 0.36%.", "The r²SCAN gap changes by +59 meV when squeezed and by −63 meV when stretched, so dE/d ln V is −3.04 eV and dE/dP is 22.9 meV per GPa.", "The least direct gap changes by +45 meV when squeezed and by −53 meV when stretched, so its dE/d ln V is −2.45 eV and its dE/dP is 18.4 meV per GPa."]}, "run_times": {"this_property": ["r²SCAN relaxation in a fixed cell, 5 runs (16 atoms, 196 k-points): from 14 s (3 steps) to 24 s (5 steps) on 16 vCPUs (AMD EPYC), summing to 93 s.", "r²SCAN single point with band energies, 3 runs (16 atoms, 49 k-points, bands at 35 k-points): 19 to 21 s each on 4 vCPUs (AMD EPYC), summing to 59 s.", "Together these used 29 vCPU-minutes."]}}